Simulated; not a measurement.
{"formula": "PrCu3Mn4O12", "space_group": "Im-3", "property": "magnetic ground state among collinear orders", "method": {"name": "r²SCAN+U (U = 1.7 eV on Mn)", "program": "our DFT code", "known_error": "On oxides and halides with a U in our tests, it told rightly whether a magnet has a net moment or is an antiferromagnet in 158 of 184, missed measured ordered moments by 0.3 μB on average, and gave an order to 10 of 11 that really have none. Its competing phases and elements may have used one too. Put on one zero, their energies agreed within 0.13 meV per atom in nine of ten, but about one magnetic run in fifty ended in another state."}, "notes": ["The moments are spins alone, and a site's is that within a sphere whose radius is about 0.4 of its atom's shortest bond.", "The polarisation is averaged over about 0.1 eV.", "Pr is calculated as trivalent, with its 4f electrons held in the core, so their moment and levels are left out. Its PAW file is pslibrary's, regenerated with an added f projector that was set by agreement with VASP.", "r²SCAN binds monovalent Cu in oxides too weakly against divalent Cu and the metal, by about 0.1 eV for each Cu atom in our test against measurement. So it makes Cu₂O unstable against CuO and Cu, though the real one is stable."], "caution": "Some of these results are doubtful; see the notes after them.", "structure": {"cell": {"a": 7.306}, "sites": [["Pr", "2a", 0, 0, 0], ["Cu", "6b", 0, 0.5, 0.5], ["Mn", "8c", 0.25, 0.25, 0.25], ["O", "24g", 0, 0.1801, 0.3017]], "relaxed_in": "r²SCAN+U (U = 1.7 eV on Mn)", "starting_structure": "a calculated one from the Materials Project"}, "values": {"magnetic_order_without_4f_moments": "ferrimagnetic", "kind_of_order_is_decided_in_this_method": true, "net_moment_without_4f_moments_μB_per_formula_unit": 10.0, "magnetisation_without_4f_moments_T": 0.6, "site_moments_without_4f_moments_μB": {"Cu": -0.65, "Mn": 2.9, "O": -0.1}, "spin_polarisation_at_fermi_level_percent_without_4f_moments": 100, "whole_band_gap_of_the_insulating_spin_eV": 2.02, "list_of_orders": [{"order": "the ground state's order (spins opposed in all of the Cu–Mn pairs at 3.18 Å and none of the Mn–Mn pairs at 3.67 Å)", "energy_meV_per_magnetic_atom": -36}, {"order": "spins opposed in 2/3 of the Cu–Mn pairs at 3.18 Å and none of the Mn–Mn pairs at 3.67 Å", "energy_meV_per_magnetic_atom": -23}, {"order": "spins opposed in 1/3 of the Cu–Mn pairs at 3.18 Å and none of the Mn–Mn pairs at 3.67 Å", "energy_meV_per_magnetic_atom": -10.8}, {"order": "parallel spins", "energy_meV_per_magnetic_atom": 0}, {"order": "spins opposed in half of the Cu–Mn pairs at 3.18 Å and all of the Mn–Mn pairs at 3.67 Å", "energy_meV_per_magnetic_atom": 69}]}, "ground_state": {"method": "r²SCAN+U", "program": "our DFT code", "energy_above_hull_meV_per_atom": 3}, "notes_on_the_results": {"notes": ["By their coarse meshes of k-points, the list's energies can be several meV off.", "Spins are opposed in all of the Cu–Mn pairs at 3.16 Å and in none of the Cu–Cu pairs at 3.65 Å. The pairs that O bridges at over 140° are Mn–O–Mn at 3.65 Å (142°), all parallel.", "This is the lowest state found from 14 collinear starts. The list's distances and energies, per Cu or Mn atom, are from rougher runs with fewer k-points, on the structure relaxed from parallel spins. With the two compared states relaxed and with the full k-points, this state lies 42 meV per Cu or Mn atom below parallel spins. The list leaves out further states, from −1.8 up.", "The electrons with a U may settle in several states, and this is the lowest that a search found in this cell.", "It is a half-metal, with its gap in the minority spin.", "The crystal comes out as a metal with its U, which suits insulators: a U favours moments, and an order of charges or orbitals that would open a gap can be missed."]}}